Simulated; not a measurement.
{"formula": "ZnInF5", "space_group": "C2/c", "property": "phonon spectrum", "method": {"name": "harmonic phonons by finite displacements in r²SCAN", "program": "The DFT code for the forces and phonopy 4.13 for the interpolation, with our own scripts for the force constants and sums", "known_error": "In our tests of r²SCAN on insulators without moments, the highest optical frequency at Γ, without any longitudinal shift, was typically 1.3% from the measured one (91 crystals) and the entropy at 298 K 1.2% (62), with nine in ten within about 6 and 4%, but one soft polar mode was 30% too low."}, "notes": ["The force constants are from frozen waves at 6 distinct wavevectors, on a superlattice that is at least 10 Å across.", "The LO–TO splitting is from Born charges and ε∞ found by perturbation theory with r²SCAN.", "The optical frequencies at Γ are without the shift of the longitudinal modes.", "The sums over the modes are given whether or not the crystal survives to each temperature, and leave out anharmonicity and thermal expansion.", "An instability between the calculated wavevectors could be missed, as could a weak one to a uniform strain.", "The Debye temperature is that of a Debye spectrum with the same mean frequency, and can lie far from the usual one, which rests on the sound waves.", "The dispersion's lines are in the reciprocal axes of the conventional cell, and run from Γ up to the wave that doubles the primitive cell. A point with * is interpolated, which is least sure for the lowest branches, and can make a real mode imaginary. At ζ = 0 the longitudinal modes have their shift for that direction.", "Wavevectors q are in the reciprocal axes of the conventional cell.", "The remaining notes are on the crystal's structure and ground state.", "The gap of a halide in r²SCAN is typically 25 to 35% too narrow, by our tests."], "caution": "Some of these results are doubtful; see the notes after them.", "values": {"has_imaginary_modes": null, "highest_frequency_cm-1": 644, "optical_frequencies_at_gamma_cm-1": [43, 67, 94, 101, 102, 103, 127, 131, 133, 150, 154, 163, 168, 170, 187, 196, 197, 202, 211, 217, 218, 242, 257, 257, 258, 264, 292, 350, 363, 374, 387, 421, 432, 471, 514, 558, 562, 562, 596], "highest_longitudinal_frequency_at_gamma_cm-1": 644, "frequencies_at_zone_boundary_cm-1": {"q = (1/2, 1/2, 0)": [22, 65, 70, 73, 84, 94, 108, 118, 121, 123, 130, 145, 147, 151, 160, 164, 167, 179, 179, 184, 189, 207, 212, 239, 242, 260, 261, 270, 281, 302, 336, 372, 390, 405, 421, 458, 493, 516, 559, 572, 574, 598], "q = (1, 0, 0)": [49, 54, 74, 83, 95, 101, 106, 107, 128, 132, 135, 146, 153, 154, 162, 168, 172, 178, 181, 188, 198, 202, 214, 222, 228, 258, 259, 266, 290, 313, 362, 371, 386, 398, 435, 474, 477, 514, 553, 560, 577, 593], "q = (0, 0, 1/2)": [59, 59, 65, 65, 75, 75, 91, 91, 121, 121, 129, 129, 139, 139, 162, 162, 196, 196, 202, 202, 222, 222, 228, 228, 245, 245, 262, 262, 276, 276, 357, 357, 404, 404, 437, 437, 485, 485, 566, 566, 593, 593], "q = (1/2, 1/2, 1/2)": [63, 73, 83, 85, 89, 94, 99, 102, 114, 116, 128, 133, 134, 150, 160, 168, 183, 184, 200, 200, 205, 211, 215, 218, 222, 240, 264, 271, 295, 296, 359, 371, 392, 400, 444, 447, 478, 510, 555, 560, 588, 596], "q = (1, 0, 1/2)": [80, 80, 90, 90, 105, 105, 110, 110, 124, 124, 137, 137, 147, 147, 154, 154, 175, 175, 190, 190, 204, 204, 221, 221, 248, 248, 271, 271, 282, 282, 357, 357, 406, 406, 430, 430, 508, 508, 556, 556, 590, 590]}, "dispersion_cm-1": {"(ζ, 0, 0)": {"ζ = 0": [0, 0, 0, 43, 67, 94, 101, 102, 103, 127, 131, 133, 150, 154, 163, 168, 170, 195, 196, 197, 209, 211, 217, 242, 257, 257, 258, 262, 267, 292, 350, 363, 374, 387, 421, 432, 471, 514, 558, 562, 596, 644], "ζ = 1/2*": [34, 38, 50, 72, 88, 92, 103, 105, 127, 129, 133, 138, 142, 152, 158, 169, 177, 179, 186, 190, 202, 217, 219, 229, 249, 255, 263, 271, 280, 290, 362, 372, 380, 386, 409, 444, 499, 514, 559, 563, 579, 618], "ζ = 1": [49, 54, 74, 83, 95, 101, 106, 107, 128, 132, 135, 146, 153, 154, 162, 168, 172, 178, 181, 188, 198, 202, 214, 222, 228, 258, 259, 266, 290, 313, 362, 371, 386, 398, 435, 474, 477, 514, 553, 560, 577, 593]}, "(0, ζ, 0)": {"ζ = 0": [0, 0, 0, 43, 67, 94, 101, 102, 103, 131, 133, 150, 154, 161, 163, 168, 176, 187, 196, 201, 202, 217, 218, 229, 242, 257, 257, 263, 264, 293, 350, 374, 387, 411, 432, 471, 482, 513, 562, 562, 564, 596], "ζ = 1/2*": [50, 63, 72, 80, 94, 97, 106, 113, 113, 120, 128, 138, 143, 150, 150, 165, 172, 180, 191, 193, 206, 207, 215, 221, 227, 232, 270, 283, 294, 298, 337, 353, 401, 420, 445, 469, 479, 516, 553, 559, 574, 592], "ζ = 1": [49, 54, 74, 83, 95, 101, 106, 107, 128, 132, 135, 146, 153, 154, 162, 168, 172, 178, 181, 188, 198, 202, 214, 222, 228, 258, 259, 266, 290, 313, 362, 371, 386, 398, 435, 474, 477, 514, 553, 560, 577, 593]}, "(0, 0, ζ)": {"ζ = 0": [0, 0, 0, 43, 67, 96, 101, 102, 115, 127, 133, 150, 152, 163, 168, 168, 170, 188, 196, 197, 202, 211, 217, 242, 257, 257, 258, 260, 265, 292, 350, 363, 387, 421, 432, 437, 471, 523, 558, 562, 587, 596], "ζ = 1/4*": [32, 42, 48, 65, 66, 83, 96, 103, 108, 125, 127, 142, 143, 155, 156, 176, 184, 190, 201, 204, 211, 214, 215, 237, 253, 255, 260, 262, 267, 286, 353, 358, 396, 420, 423, 442, 475, 507, 560, 567, 589, 595], "ζ = 1/2": [59, 59, 65, 65, 75, 75, 91, 91, 121, 121, 129, 129, 139, 139, 162, 162, 196, 196, 202, 202, 222, 222, 228, 228, 245, 245, 262, 262, 276, 276, 357, 357, 404, 404, 437, 437, 485, 485, 566, 566, 593, 593]}}, "density_of_states": {"bin_width_cm-1": 40, "percent_of_modes": [1, 7, 13, 13, 13, 11, 8, 4, 2, 5, 5, 3, 4, 3, 6, 1]}, "mean_frequency_cm-1": 254, "mean_frequency_by_element_cm-1": {"Zn": 199, "In": 177, "F": 280}, "debye_temperature_of_the_mean_frequency_K": 487, "widest_gap_cm-1": 23, "branch_groups": [{"branches": 30, "range_cm-1": [0, 313], "kinetic_energy_percent": {"F": 63, "Zn": 19, "In": 18}}, {"branches": 8, "range_cm-1": [336, 530], "kinetic_energy_percent": {"F": 92}}, {"branches": 4, "range_cm-1": [551, 644], "kinetic_energy_percent": {"F": 92}}], "zero_point_energy_meV_per_atom": 47.3, "vibrational_free_energy_meV_per_atom": {"50 K": 47, "100 K": 44, "200 K": 30, "298 K": 6, "600 K": -105, "1000 K": -311}, "vibrational_entropy_J_per_K_mol_atoms": {"50 K": 2.5, "100 K": 8.2, "200 K": 18.8, "298 K": 26.9, "600 K": 42.9, "1000 K": 55.3}, "isochoric_heat_capacity_J_per_K_mol_atoms": {"50 K": 5.1, "100 K": 11.8, "200 K": 18.6, "298 K": 21.4, "600 K": 23.9, "1000 K": 24.6}, "isochoric_specific_heat_at_298_K_J_per_g_K": 0.546, "mean_on_site_force_constant_N_per_m": {"Zn": 190, "In": 310, "F": 119}, "rms_displacement_along_one_axis_at_298_K_Å": null, "rms_displacement_along_one_axis_at_0_K_Å": null, "rms_displacement_by_axis_at_298_K_Å": null}, "structure": {"cell": {"a": 8.703, "b": 6.498, "c": 7.307, "beta": 114.04}, "sites": [["Zn", "4a", 0, 0, 0], ["In", "4e", 0, 0.4495, 0.25], ["F", "4e", 0, 0.1174, 0.25], ["F", "8f", 0.0166, 0.3145, 0.9617], ["F", "8f", 0.2463, 0.043, 0.6337]], "relaxed_in": "r²SCAN", "starting_structure": "a calculated one from the Alexandria database"}, "ground_state": {"method": "r²SCAN", "program": "dft", "energy_above_hull_meV_per_atom": 33, "magnetic_order": "none"}, "notes_on_the_results": {"notes": ["The zone's boundary is listed only where a wave doubles the cell. The softest mode there has 99% of its kinetic energy on F. F moves furthest.", "A mode at Γ or on the zone's boundary is too soft, beside the calculation's noise, to be sure of its frequency or that it's real, so the displacements are unsettled and may be far off, and the sums at 50 to 200 K are less sure than the rest."]}, "run_times": {"this_property": ["r²SCAN single point, 27 runs (14 atoms, 72 k-points): 17 to 34 s each on 4 vCPUs (Intel Xeon), summing to 13 min.", "r²SCAN single point, 80 runs (28 atoms, 36 k-points): 8 to 27 s each on 16 vCPUs, summing to 20 min.", "r²SCAN DFPT permittivity and Born charges with their ground state (14 atoms, 60 k-points, further k-points of its own for the field's response): 17 s on 16 vCPUs (Intel Xeon).", "phonopy, phonon spectrum and thermal properties from given force constants (14 atoms): 9 s on 4 vCPUs (Intel Xeon).", "phonopy, phonon density of states from given force constants (14 atoms): 4 s on 4 vCPUs (Intel Xeon).", "phonopy, phonon dispersion from given force constants (14 atoms): 1 s on 4 vCPUs (Intel Xeon).", "Together these used 6.4 vCPU-hours."]}}